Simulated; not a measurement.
{"material": "amorphous Si₄₁Al₃₃Y₂₆ oxide", "family": "silicate, aluminate and oxynitride glasses", "design": {"Al": 33, "Mg": 0, "Sr": 0, "La": 0, "Y": 26, "Sc": 0, "Ta": 0, "Ti": 0, "nitrogen": 0}, "nominal_atomic_percent": {"Si": 15.16, "Al": 12.2, "Y": 9.61, "O": 63.03}, "method": "A learned potential (a NEP fitted to r²SCAN) cooled 16 melts of about 401 atoms from 3662 K at 7 K/ps in LAMMPS. Anions were kept from pairing in the melts, and any percentage of N in the name is of the anions. The densities and neighbours are the potential's, at 300 K, over the 16 that stayed amorphous. The mean coordination counts the anions around a cation, which lie within 2.4 Å of Al, 2.1 Å of Si and 3 Å of Y. The neighbours are counted in the same way. The rest are means over small cells, which the potential quenched faster. r²SCAN in the DFT code relaxed the atoms without spin, in a cell whose volume the potential had set, and HSE06 was run on the result. A gap lies between a cell's highest filled and lowest empty levels at Γ, so tail and defect states count. The formation energy is from the elements' crystals and O₂ and N₂ molecules, with no correction. The quench is many orders of magnitude faster than any real melt's, and the glass has no hydrogen or pores, so a deposited film may be denser or lighter. This composition may crystallise or unmix when it is really melted.", "check_against_measurements": {"summary": "This method's density was compared with 56 measurements on bulk silicate, aluminate and oxynitride glasses, of which 23 were new after the potential's last refit. It was 4% low on average and 11% low at worst, in the only glass with Ta, and a change between two glasses was off by 3.7% (root mean square). Only one glass had Ti, and every one with nitrogen also had Mg, Sr, Sc, Y or La. The number density is the same quantity over the known mean mass, so it has the same errors. No deposited film was compared, and nor was any gap, formation energy or coordination number.", "properties": {"density": {"bar": "met", "least_change_taken_as_resolved": "8%"}, "number density": {"bar": "met", "least_change_taken_as_resolved": "8%"}}}, "density_g_per_cm3": {"mean": 3.272, "standard_error": 0.011}, "atoms_per_nm3": {"mean": 75.279, "standard_error": 0.25}, "mean_coordination": {"mean": 4.775, "standard_error": 0.01}, "formation_energy_ev_per_atom": {"mean": -3.225, "standard_error": 0.008}, "r2scan_gap_ev": {"mean": 4.541, "standard_error": 0.102}, "hse06_gap_ev": {"mean": 5.626, "standard_error": 0.103}, "each_glass_density_g_per_cm3": [3.296, 3.278, 3.315, 3.21, 3.314, 3.27, 3.281, 3.24, 3.269, 3.329, 3.274, 3.305, 3.293, 3.156, 3.301, 3.225], "neighbours": {"Al": {"O": {"number": 4.248, "distance_angstrom": 1.798}}, "Si": {"O": {"number": 4.009, "distance_angstrom": 1.634}}, "Y": {"O": {"number": 6.653, "distance_angstrom": 2.386}}}, "small_cells": {"asked": 6, "relaxed": 6, "with_hse06": 6, "whose_relaxation_ended_early": 0, "with_crystalline_order": 0}, "run_times": ["a learned potential's quench at 7 K/ps in LAMMPS, 4 melts to a run, 4 runs (403 atoms): 3,489 to 4,360 s each on 4 vCPUs (AMD EPYC).", "a learned potential's quench of 6 small cells in LAMMPS (81 atoms): 202 s on 4 vCPUs (AMD EPYC).", "r²SCAN relaxation, 6 runs (79 to 81 atoms): 24 to 53 s each on 16 vCPUs (Intel Xeon).", "r²SCAN single point, 6 runs (79 to 81 atoms): 8 to 12 s each on 16 vCPUs (Intel Xeon).", "HSE06 single point, 6 runs (79 to 81 atoms): 19 to 32 s each on 16 vCPUs (Intel Xeon)."]}